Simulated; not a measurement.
{"formula": "Sr4Th3ZrN8", "space_group": "R-3m", "property": "relaxed structure and formation energy", "method": {"name": "r²SCAN", "program": "our DFT code", "known_error": "On compounds other than oxides and halides in our tests, it missed measured formation enthalpies by 0.06 eV per atom and volumes by 1.6% on average. Its competing phases and elements may have used any of our builds. Put on one zero, their energies agreed within 0.13 meV per atom in nine of ten, but about one magnetic run in fifty ended in another state."}, "notes": ["A learned potential took the relaxation's first steps, and DFT finished it. No distortion of lower symmetry was looked for, except any that an order of spins or orbitals brings, so the crystal may be unstable against one.", "The values with spin–orbit coupling rest on a further run, with no atom moved. All the others leave it out. In our tests on ThN and ThTe, the coupling raised the formation energy by 0.01 eV per atom in our DFT code, but by 0.06 and 0.03 in VASP.", "The hull is built from a list of measured and predicted phases of these elements, in the same method. Most of those were relaxed by a learned potential and then loosely by DFT, which in a few left the potential's cell as it was.", "In our tests the cohesive energies of 22 transition metals missed by 0.4 eV per atom on average, and a compound carries its elements' errors in proportion.", "In our tests the cohesive energies of Th to Cm missed by up to 1 eV per atom.", "A label such as Sr1 counts that element's sites, in the structure's order.", "The formation energy is relative to fcc Sr (ferromagnetic in r²SCAN, unlike the real metal; the moments lower that metal by about 8 meV per Sr atom), fcc Th, ω-Zr (lower in r²SCAN than its usual form) and N₂ molecules.", "Our list of phases has no other structure of this formula, so none was compared.", "Thorium has no stable isotope, so this crystal is radioactive.", "With spin–orbit coupling a gap in r²SCAN is usually too narrow, so it needn't be nearer the real one than the gap without."], "caution": "Some of these results are doubtful; see the notes after them.", "structure": {"cell": {"a": 7.282, "c": 18.12}, "sites": [["Sr", "3a", 0, 0, 0], ["Sr", "9e", 0.5, 0, 0], ["Th", "9d", 0.5, 0, 0.5], ["Zr", "3b", 0, 0, 0.5], ["N", "6c", 0, 0, 0.2371], ["N", "18h", 0.1591, 0.8409, 0.5688]], "relaxed_in": "r²SCAN", "before_relaxation": {"source": "a calculated one from the Alexandria database", "space_group": "R-3m", "cell": {"a": 7.309, "c": 18.191}, "sites": [["Sr", "3a", 0, 0, 0], ["Sr", "9e", 0.5, 0, 0], ["Th", "9d", 0.5, 0, 0.5], ["Zr", "3b", 0, 0, 0.5], ["N", "6c", 0, 0, 0.2367], ["N", "18h", 0.1597, 0.8403, 0.5687]]}}, "values": {"formation_energy_eV_per_atom": -1.504, "energy_above_hull_meV_per_atom": 38, "cohesive_energy_eV_per_atom": 5.82, "band_gap_eV": 0.83, "density_g_per_cm3": 7.48, "volume_Å3_per_atom": 17.34, "magnetic_order": "none", "formation_energy_with_spin_orbit_eV_per_atom": -1.507, "band_gap_with_spin_orbit_eV": 0.51, "dimensions_of_bonding": 3, "is_polar": false, "nearest_neighbours_Å": {"Zr–N": 2.36, "Th–N": 2.46, "Sr–N": 2.71}, "neighbours": {"Sr1": "6 N at 2.82 Å [SrN₆ octahedron, angles 85 to 95°]", "Sr2": "6 N (4 at 2.71 and 2 at 2.73 Å) [SrN₆ octahedron, angles 80 to 100°]", "Th": "6 N (2 at 2.46 and 4 at 2.49 Å), 4 Th at 3.64 Å and 2 Zr at 3.64 Å [ThN₆ octahedron, angles 80 to 100°]", "Zr": "6 N at 2.36 Å and 6 Th at 3.64 Å [ZrN₆ octahedron, angles 85 to 95°]", "N1": "3 Th at 2.46 Å and 3 Sr at 2.73 Å", "N2": "1 Zr at 2.36 Å, 2 Th at 2.49 Å and 3 Sr (2 at 2.71 and 1 at 2.82 Å)"}, "shortest_distances_of_other_pairs_Å": {"Sr–Sr": 3.64, "Sr–Th": 3.68, "Sr–Zr": 3.68}, "lowest_mixture_of_other_formulas": [{"formula": "SrThN2", "space_group": "R-3m", "share_of_atoms": 0.75, "formation_energy_eV_per_atom": -1.535, "structure_is_by_analogy": true}, {"formula": "SrZrN2", "space_group": "P4/nmm", "share_of_atoms": 0.25, "formation_energy_eV_per_atom": -1.563, "structure_is_from": "the Materials Project"}], "energy_above_that_mixture_meV_per_atom": 38}, "notes_on_the_results": {"notes": ["Through its 6 N, Sr1 shares edges with 6 Sr and 6 Th, and corners with 6 Zr. Through its 6 N, Sr2 shares edges with 6 Sr, 4 Th and 2 Zr, and corners with 6 Th. Through its 6 N, Th shares edges with 6 Sr, 4 Th and 2 Zr, and corners with 6 Sr. Through its 6 N, Zr shares edges with 6 Sr and 6 Th, and corners with 6 Sr.", "No moments survive from a start with parallel spins.", "Whether the band gap is direct is left open, since the calculated cell is nearly 4 copies of a smaller one, whose bands it folds together.", "At its size, the gap in r²SCAN is typically 20 to 40% too narrow, by our tests, and can be under half the real one."]}, "run_times": {"relaxation_and_ground_state": ["The learned potential PET-MAD, first guess at the structure, which DFT may not use (16 atoms): 14 s on 4 vCPUs (Intel Xeon).", "Our DFT code, r²SCAN single point, 4 runs (16 atoms): from 9 s (50 k-points) to 14 s (5×5×5 k-mesh) on 4 vCPUs, summing to 44 s.", "Our DFT code, r²SCAN relaxation (16 atoms, 4×4×4 k-mesh, 6 steps): 10 s on 16 vCPUs (Intel Xeon).", "Our DFT code, r²SCAN single point with band energies (16 atoms, 108 k-points, bands at 60 k-points): 9 s on 16 vCPUs (Intel Xeon).", "Our DFT code, r²SCAN single point with band energies (16 atoms, 108 k-points, bands at 3 k-points): 14 s on 4 vCPUs (Intel Xeon).", "Our DFT code, r²SCAN+SOC single point with band energies, 2 runs (16 atoms, 50 k-points): 10 s (bands at 7 k-points) and 24 s (with a search for the band edges over many further k-points) on 16 vCPUs (Intel Xeon).", "Together these used 19 vCPU-minutes."]}}